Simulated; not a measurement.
{"material": "amorphous Al₀.₈Nd₀.₂O₁.₅ on 4H-SiC", "family": "amorphous insulators on GaN and silicon carbide", "design": {"channel": "4H-SiC", "host": "Al", "guest": "Nd", "share": 0.2, "nitrogen": 0}, "what": "one periodic stack of amorphous Al₀.₈Nd₀.₂O₁.₅ and 4H-SiC(0001), with two interfaces", "formula": "Al35Nd9C120H24O78Si120", "method": "Quenched from the melt with the learned potential PET-MAD, and partly relaxed in r²SCAN (our DFT code) with the channel's inner planes held. The barriers use this stack's line-up, HSE06 edges for the channel, and dielectric-dependent PBE0 edges for the vibrating glass. The channel is two mirrored halves, whose backs are capped with hydrogen and face each other across a gap.", "check_against_measurements": {"summary": "Barriers for holes were compared with 18 photoemission values from three groups, mostly of simple oxides on GaN. A change of insulator within one group's values was 0.63 eV off, against 1.03 eV for predicting no change, but among the metal oxides alone it was hardly better than predicting no change. Barriers for electrons failed the same check (1.6 eV off, no better than no change), and oxynitrides, the interface's own dipole and the other properties are unchecked.", "properties": {"barrier for holes": {"bar": "missed, with an error in a change of 0.63 eV, where 0.5 was allowed and predicting no change gives 1.03", "least_change_taken_as_resolved": "0.65 eV"}}, "failed": {"barrier for electrons": "an error in a change of 1.63 eV, against a bar of 0.50 and 1.60 for predicting no change"}}, "known_limit": "Against 12 measured cases on GaN and SiC, ten of this method's conduction edges were within about 0.8 eV, as often high as low. MgO's was about 3 eV too low, and that of an oxide of Al and Ti 1.5 eV too high. So a change in the barrier for electrons between insulators was no better than predicting none. Where our DFT code holds a lanthanide's 4f shell in the core, it uses pslibrary's PAW files with an added f projector. That projector was set by agreement with VASP, so a repeat in VASP isn't wholly independent.", "caveats": ["The learned potential treated Nd as La. DFT has Nd with its 4f shell in the core, so the edges leave out any 4f levels.", "By our own rule, a cell is partly crystallised if its cations' strongest Bragg peak is over half a perfect crystal's. Glassy ones have 0.15 to 0.4 of it, and some lie between.", "The hybrid's gaps of these glasses can miss those of real films by about 2 eV either way. Silica's is 9.9 eV against a measured 8.9 (Afanas'ev and Stesmans, 2000), and MgO's barriers on GaN are 2.3 eV for holes and 0.1 for electrons, against a measured 1.2 and 2.8 (Supardan and colleagues, 2019)."], "against_photoemission": "This very pair wasn't compared. In the check's Al₂O₃ on 4H-SiC, the insulator's conduction edge over the channel's valence edge is 0.82 eV below one group's measured value, and the barrier for holes is 0.71 eV above one group's measured value. This design may miss by another amount.", "quench_ps": 13.8, "partly_crystallised": false, "strongest_bragg_peak_of_the_cations": 0.167, "barriers_ev": {"electrons": 0.637, "holes": 2.948}, "r2scan_gap_at_one_k_point_ev": 2.451, "largest_force_left_ev_angstrom": 0.043, "structure_from_learned_potential": {"lattice_angstrom": [[9.228, 5.328, 0.0], [-9.228, 5.328, 0.0], [0.0, 0.0, 45.564]], "sites_fractional": [["Si", 0.0036, 0.5018, 0.6001], ["Si", 0.1617, 0.8332, 0.6028], ["Si", 0.9999, 0.9991, 0.6015], ["Si", 0.1617, 0.3349, 0.6025], ["Si", 0.3357, 0.6709, 0.6013], ["Si", 0.3345, 0.1724, 0.6033], ["Si", 0.5017, 0.5036, 0.6019], ["Si", 0.6697, 0.8316, 0.5997], ["Si", 0.5011, 0.0035, 0.6011], ["Si", 0.6734, 0.3416, 0.6016], ["Si", 0.8336, 0.6673, 0.5995], ["Si", 0.8326, 0.1656, 0.6009], ["C", 0.1695, 0.6703, 0.588], ["C", 0.3317, 0.0017, 0.5895], ["C", 0.1671, 0.17, 0.5888], ["C", 0.3325, 0.5011, 0.5889], ["C", 0.5028, 0.8365, 0.5874], ["C", 0.503, 0.337, 0.5886], ["C", 0.667, 0.6658, 0.5866], ["C", 0.8335, 0.9999, 0.5873], ["C", 0.6668, 0.1705, 0.5882], ["C", 0.8371, 0.503, 0.5869], ["C", 0.9997, 0.8331, 0.5868], ["C", 0.9985, 0.3335, 0.5869], ["Si", 0.1673, 0.6676, 0.5463], ["Si", 0.3325, 0.0003, 0.5469], ["Si", 0.1669, 0.1675, 0.5468], ["Si", 0.3329, 0.4998, 0.5466], ["Si", 0.5004, 0.8339, 0.5459], ["Si", 0.5004, 0.3338, 0.5466], ["Si", 0.6666, 0.6664, 0.5455], ["Si", 0.8335, 1.0, 0.546], ["Si", 0.6665, 0.1675, 0.5463], ["Si", 0.8338, 0.5002, 0.5457], ["Si", 0.0002, 0.8333, 0.5459], ["Si", 0.9999, 0.3331, 0.5459], ["C", 0.1667, 0.5, 0.5325], ["C", 0.3333, 0.8333, 0.5325], ["C", 0.1667, 1.0, 0.5325], ["C", 0.3333, 0.3333, 0.5325], ["C", 0.5, 0.6667, 0.5325], ["C", 0.5, 0.1667, 0.5325], ["C", 0.6667, 0.5, 0.5325], ["C", 0.8333, 0.8333, 0.5325], ["C", 0.6667, 1.0, 0.5325], ["C", 0.8333, 0.3333, 0.5325], ["C", 0.0, 0.6667, 0.5325], ["C", 0.0, 0.1667, 0.5325], ["Si", 0.1667, 0.5, 0.4909], ["Si", 0.3333, 0.8333, 0.4909], ["Si", 0.1667, 1.0, 0.4909], ["Si", 0.3333, 0.3333, 0.4909], ["Si", 0.5, 0.6667, 0.4909], ["Si", 0.5, 0.1667, 0.4909], ["Si", 0.6667, 0.5, 0.4909], ["Si", 0.8333, 0.8333, 0.4909], ["Si", 0.6667, 1.0, 0.4909], ["Si", 0.8333, 0.3333, 0.4909], ["Si", 0.0, 0.6667, 0.4909], ["Si", 0.0, 0.1667, 0.4909], ["C", 0.1667, 0.6667, 0.4771], ["C", 0.3333, 0.0, 0.4771], ["C", 0.1667, 0.1667, 0.4771], ["C", 0.3333, 0.5, 0.4771], ["C", 0.5, 0.8333, 0.4771], ["C", 0.5, 0.3333, 0.4771], ["C", 0.6667, 0.6667, 0.4771], ["C", 0.8333, 0.0, 0.4771], ["C", 0.6667, 0.1667, 0.4771], ["C", 0.8333, 0.5, 0.4771], ["C", 0.0, 0.8333, 0.4771], ["C", 0.0, 0.3333, 0.4771], ["Si", 0.1667, 0.6667, 0.4357], ["Si", 0.3333, 0.0, 0.4357], ["Si", 0.1667, 0.1667, 0.4357], ["Si", 0.3333, 0.5, 0.4357], ["Si", 0.5, 0.8333, 0.4357], ["Si", 0.5, 0.3333, 0.4357], ["Si", 0.6667, 0.6667, 0.4357], ["Si", 0.8333, 0.0, 0.4357], ["Si", 0.6667, 0.1667, 0.4357], ["Si", 0.8333, 0.5, 0.4357], ["Si", 0.0, 0.8333, 0.4357], ["Si", 0.0, 0.3333, 0.4357], ["C", 1.0, 0.5, 0.422], ["C", 0.1667, 0.8333, 0.422], ["C", 0.0, 0.0, 0.422], ["C", 0.1667, 0.3333, 0.422], ["C", 0.3333, 0.6667, 0.422], ["C", 0.3333, 0.1667, 0.422], ["C", 0.5, 0.5, 0.422], ["C", 0.6667, 0.8333, 0.422], ["C", 0.5, 1.0, 0.422], ["C", 0.6667, 0.3333, 0.422], ["C", 0.8333, 0.6667, 0.422], ["C", 0.8333, 0.1667, 0.422], ["Si", 1.0, 0.5, 0.3804], ["Si", 0.1667, 0.8333, 0.3804], ["Si", 0.0, 0.0, 0.3804], ["Si", 0.1667, 0.3333, 0.3804], ["Si", 0.3333, 0.6667, 0.3804], ["Si", 0.3333, 0.1667, 0.3804], ["Si", 0.5, 0.5, 0.3804], ["Si", 0.6667, 0.8333, 0.3804], ["Si", 0.5, 1.0, 0.3804], ["Si", 0.6667, 0.3333, 0.3804], ["Si", 0.8333, 0.6667, 0.3804], ["Si", 0.8333, 0.1667, 0.3804], ["C", 0.1667, 0.6667, 0.3666], ["C", 0.3333, 0.0, 0.3666], ["C", 0.1667, 0.1667, 0.3666], ["C", 0.3333, 0.5, 0.3666], ["C", 0.5, 0.8333, 0.3666], ["C", 0.5, 0.3333, 0.3666], ["C", 0.6667, 0.6667, 0.3666], ["C", 0.8333, 0.0, 0.3666], ["C", 0.6667, 0.1667, 0.3666], ["C", 0.8333, 0.5, 0.3666], ["C", 0.0, 0.8333, 0.3666], ["C", 0.0, 0.3333, 0.3666], ["H", 0.1667, 0.6667, 0.3431], ["H", 0.3333, 0.0, 0.3431], ["H", 0.1667, 0.1667, 0.3431], ["H", 0.3333, 0.5, 0.3431], ["H", 0.5, 0.8333, 0.3431], ["H", 0.5, 0.3333, 0.3431], ["H", 0.6667, 0.6667, 0.3431], ["H", 0.8333, 0.0, 0.3431], ["H", 0.6667, 0.1667, 0.3431], ["H", 0.8333, 0.5, 0.3431], ["H", 0.0, 0.8333, 0.3431], ["H", 0.0, 0.3333, 0.3431], ["Si", 0.0038, 0.5036, 0.001], ["Si", 0.1662, 0.8342, 0.0015], ["Si", 0.0041, 0.0012, 0.0004], ["Si", 0.1569, 0.3251, 0.0007], ["Si", 0.3341, 0.6697, 0.9991], ["Si", 0.3329, 0.1669, 0.9998], ["Si", 0.4983, 0.5007, 0.9985], ["Si", 0.666, 0.8343, 0.9994], ["Si", 0.4995, 0.0021, 0.0004], ["Si", 0.6635, 0.3367, 0.9986], ["Si", 0.8317, 0.6675, 0.9993], ["Si", 0.832, 0.1801, 0.9992], ["C", 0.1679, 0.6694, 0.0143], ["C", 0.3323, 0.0, 0.0142], ["C", 0.167, 0.1664, 0.0148], ["C", 0.3287, 0.4981, 0.0118], ["C", 0.5008, 0.8348, 0.0134], ["C", 0.4984, 0.335, 0.0131], ["C", 0.6656, 0.6681, 0.0139], ["C", 0.8348, 0.0069, 0.0108], ["C", 0.6644, 0.1701, 0.0137], ["C", 0.8342, 0.5014, 0.0127], ["C", 0.9988, 0.833, 0.0139], ["C", 0.9984, 0.3368, 0.015], ["Si", 0.1669, 0.6672, 0.0556], ["Si", 0.3333, 0.0001, 0.0555], ["Si", 0.1671, 0.1668, 0.0556], ["Si", 0.3328, 0.4996, 0.0544], ["Si", 0.5002, 0.8332, 0.055], ["Si", 0.4998, 0.3338, 0.0548], ["Si", 0.6663, 0.6667, 0.055], ["Si", 0.8335, 0.0015, 0.0544], ["Si", 0.6665, 0.1675, 0.0551], ["Si", 0.8332, 0.5, 0.0548], ["Si", 0.9997, 0.8331, 0.0554], ["Si", 0.9995, 0.3338, 0.0558], ["C", 0.1667, 0.5, 0.069], ["C", 0.3333, 0.8333, 0.069], ["C", 0.1667, 1.0, 0.069], ["C", 0.3333, 0.3333, 0.069], ["C", 0.5, 0.6667, 0.069], ["C", 0.5, 0.1667, 0.069], ["C", 0.6667, 0.5, 0.069], ["C", 0.8333, 0.8333, 0.069], ["C", 0.6667, 1.0, 0.069], ["C", 0.8333, 0.3333, 0.069], ["C", 0.0, 0.6667, 0.069], ["C", 0.0, 0.1667, 0.069], ["Si", 0.1667, 0.5, 0.1105], ["Si", 0.3333, 0.8333, 0.1105], ["Si", 0.1667, 1.0, 0.1105], ["Si", 0.3333, 0.3333, 0.1105], ["Si", 0.5, 0.6667, 0.1105], ["Si", 0.5, 0.1667, 0.1105], ["Si", 0.6667, 0.5, 0.1105], ["Si", 0.8333, 0.8333, 0.1105], ["Si", 0.6667, 1.0, 0.1105], ["Si", 0.8333, 0.3333, 0.1105], ["Si", 0.0, 0.6667, 0.1105], ["Si", 0.0, 0.1667, 0.1105], ["C", 0.1667, 0.6667, 0.1244], ["C", 0.3333, 0.0, 0.1244], ["C", 0.1667, 0.1667, 0.1244], ["C", 0.3333, 0.5, 0.1244], ["C", 0.5, 0.8333, 0.1244], ["C", 0.5, 0.3333, 0.1244], ["C", 0.6667, 0.6667, 0.1244], ["C", 0.8333, 0.0, 0.1244], ["C", 0.6667, 0.1667, 0.1244], ["C", 0.8333, 0.5, 0.1244], ["C", 0.0, 0.8333, 0.1244], ["C", 0.0, 0.3333, 0.1244], ["Si", 0.1667, 0.6667, 0.1658], ["Si", 0.3333, 0.0, 0.1658], ["Si", 0.1667, 0.1667, 0.1658], ["Si", 0.3333, 0.5, 0.1658], ["Si", 0.5, 0.8333, 0.1658], ["Si", 0.5, 0.3333, 0.1658], ["Si", 0.6667, 0.6667, 0.1658], ["Si", 0.8333, 0.0, 0.1658], ["Si", 0.6667, 0.1667, 0.1658], ["Si", 0.8333, 0.5, 0.1658], ["Si", 0.0, 0.8333, 0.1658], ["Si", 0.0, 0.3333, 0.1658], ["C", 1.0, 0.5, 0.1795], ["C", 0.1667, 0.8333, 0.1795], ["C", 0.0, 0.0, 0.1795], ["C", 0.1667, 0.3333, 0.1795], ["C", 0.3333, 0.6667, 0.1795], ["C", 0.3333, 0.1667, 0.1795], ["C", 0.5, 0.5, 0.1795], ["C", 0.6667, 0.8333, 0.1795], ["C", 0.5, 1.0, 0.1795], ["C", 0.6667, 0.3333, 0.1795], ["C", 0.8333, 0.6667, 0.1795], ["C", 0.8333, 0.1667, 0.1795], ["Si", 1.0, 0.5, 0.221], ["Si", 0.1667, 0.8333, 0.221], ["Si", 0.0, 0.0, 0.221], ["Si", 0.1667, 0.3333, 0.221], ["Si", 0.3333, 0.6667, 0.221], ["Si", 0.3333, 0.1667, 0.221], ["Si", 0.5, 0.5, 0.221], ["Si", 0.6667, 0.8333, 0.221], ["Si", 0.5, 1.0, 0.221], ["Si", 0.6667, 0.3333, 0.221], ["Si", 0.8333, 0.6667, 0.221], ["Si", 0.8333, 0.1667, 0.221], ["C", 0.1667, 0.6667, 0.2349], ["C", 0.3333, 0.0, 0.2349], ["C", 0.1667, 0.1667, 0.2349], ["C", 0.3333, 0.5, 0.2349], ["C", 0.5, 0.8333, 0.2349], ["C", 0.5, 0.3333, 0.2349], ["C", 0.6667, 0.6667, 0.2349], ["C", 0.8333, 0.0, 0.2349], ["C", 0.6667, 0.1667, 0.2349], ["C", 0.8333, 0.5, 0.2349], ["C", 0.0, 0.8333, 0.2349], ["C", 0.0, 0.3333, 0.2349], ["H", 0.1667, 0.6667, 0.2584], ["H", 0.3333, 0.0, 0.2584], ["H", 0.1667, 0.1667, 0.2584], ["H", 0.3333, 0.5, 0.2584], ["H", 0.5, 0.8333, 0.2584], ["H", 0.5, 0.3333, 0.2584], ["H", 0.6667, 0.6667, 0.2584], ["H", 0.8333, 0.0, 0.2584], ["H", 0.6667, 0.1667, 0.2584], ["H", 0.8333, 0.5, 0.2584], ["H", 0.0, 0.8333, 0.2584], ["H", 0.0, 0.3333, 0.2584], ["Al", 0.3882, 0.386, 0.8512], ["O", 0.8257, 0.6627, 0.6364], ["O", 0.3483, 0.1903, 0.6389], ["Al", 0.6546, 0.5526, 0.7281], ["Al", 0.2327, 0.0666, 0.8878], ["Al", 0.9344, 0.6029, 0.7212], ["Nd", 0.2675, 0.8591, 0.7728], ["O", 0.6144, 0.6971, 0.7396], ["O", 0.908, 0.0021, 0.7333], ["O", 0.8752, 0.3441, 0.6825], ["Nd", 0.2653, 0.7467, 0.8668], ["O", 0.1014, 0.3039, 0.9165], ["O", 0.6131, 0.3231, 0.8077], ["O", 0.5619, 0.4164, 0.8579], ["Nd", 0.516, 0.1944, 0.6719], ["O", 0.1648, 0.8291, 0.9636], ["O", 0.039, 0.3482, 0.862], ["Nd", 0.8093, 0.8426, 0.7796], ["O", 0.9565, 0.6323, 0.6822], ["O", 0.352, 0.5082, 0.8715], ["Al", 0.505, 0.9507, 0.7133], ["Al", 0.5663, 0.1743, 0.7819], ["O", 0.9949, 0.9795, 0.6362], ["Al", 0.1849, 0.3626, 0.8833], ["O", 0.1949, 0.9387, 0.8611], ["O", 0.3381, 0.1981, 0.7024], ["Al", 0.0072, 0.355, 0.9424], ["Al", 0.0315, 0.1263, 0.9369], ["O", 0.6106, 0.1567, 0.9116], ["O", 0.7229, 0.2268, 0.8605], ["Al", 0.6367, 0.0499, 0.8812], ["O", 0.5521, 0.4338, 0.7575], ["O", 0.8129, 0.7982, 0.679], ["Al", 0.6947, 0.8964, 0.926], ["O", 0.3528, 0.6946, 0.6376], ["Al", 0.8637, 0.475, 0.6595], ["O", 0.8521, 0.057, 0.929], ["O", 0.5116, 0.5134, 0.963], ["O", 0.5916, 0.5223, 0.6904], ["O", 0.6389, 0.1274, 0.7079], ["O", 0.4928, 0.9423, 0.8568], ["Nd", 0.2109, 0.7063, 0.6784], ["Al", 0.7309, 0.2734, 0.9379], ["O", 0.0452, 0.2187, 0.6881], ["O", 0.0987, 0.6137, 0.7326], ["O", 0.8378, 0.2332, 0.9638], ["O", 0.4094, 0.1188, 0.7621], ["Al", 0.5345, 0.9019, 0.8217], ["O", 0.9423, 0.1575, 0.7899], ["O", 0.0331, 0.5126, 0.9638], ["O", 0.3277, 0.39, 0.8149], ["O", 0.9808, 0.4499, 0.7941], ["O", 0.8223, 0.668, 0.9637], ["Al", 0.189, 0.9956, 0.9456], ["Al", 0.9096, 0.8678, 0.7114], ["O", 0.1824, 0.3107, 0.7395], ["Al", 0.069, 0.8791, 0.8325], ["O", 0.7578, 0.9846, 0.8734], ["O", 0.3205, 0.1477, 0.9646], ["O", 0.0066, 0.5019, 0.6362], ["Al", 0.6363, 0.4921, 0.7912], ["Al", 0.2314, 0.0164, 0.7124], ["Nd", 0.3142, 0.3725, 0.6791], ["O", 0.8578, 0.7089, 0.7332], ["O", 0.8242, 0.6104, 0.7945], ["Al", 0.673, 0.3519, 0.845], ["O", 0.513, 0.52, 0.6379], ["Al", 0.1763, 0.6778, 0.9469], ["O", 0.5091, 0.9961, 0.6377], ["Al", 0.4699, 0.0013, 0.9286], ["Al", 0.9001, 0.2842, 0.7772], ["O", 0.1035, 0.284, 0.9663], ["Al", 0.6673, 0.656, 0.948], ["Al", 0.9807, 0.8339, 0.6574], ["O", 0.5051, 0.8293, 0.6875], ["O", 0.7007, 0.9116, 0.8158], ["Nd", 0.2604, 0.2057, 0.7744], ["O", 0.325, 0.6826, 0.9637], ["O", 0.1425, 0.3412, 0.6385], ["O", 0.7648, 0.4432, 0.7229], ["O", 0.8659, 0.4887, 0.8493], ["O", 0.6539, 0.8088, 0.6363], ["O", 0.5833, 0.6165, 0.805], ["O", 0.9587, 0.3175, 0.7378], ["Al", 0.9432, 0.5672, 0.8131], ["O", 0.6859, 0.7318, 0.9128], ["O", 0.3126, 0.9963, 0.9152], ["Al", 0.6699, 0.6518, 0.6598], ["O", 0.1661, 0.6581, 0.9096], ["O", 0.074, 0.9205, 0.6912], ["O", 0.1009, 0.7381, 0.8197], ["O", 0.8864, 0.3712, 0.9141], ["O", 0.4535, 0.8456, 0.7446], ["O", 0.6619, 0.8167, 0.9631], ["Al", 0.3974, 0.5725, 0.8015], ["Al", 0.9694, 0.2705, 0.6603], ["O", 0.539, 0.8987, 0.9115], ["O", 0.4955, 0.0071, 0.7995], ["O", 0.8334, 0.1623, 0.6362], ["O", 0.5046, 0.0094, 0.9651], ["O", 0.394, 0.7159, 0.8204], ["O", 0.113, 0.0473, 0.9154], ["O", 0.3015, 0.5651, 0.71], ["O", 0.6614, 0.3419, 0.963], ["O", 0.15, 0.9553, 0.7465], ["O", 0.0986, 0.0101, 0.8062], ["Al", 0.0111, 0.1862, 0.7251], ["O", 0.0308, 0.9994, 0.9649], ["Al", 0.7822, 0.2872, 0.7227], ["Al", 0.4449, 0.6792, 0.7365], ["Al", 0.8959, 0.3696, 0.8747], ["O", 0.7262, 0.2263, 0.7627], ["O", 0.1351, 0.8203, 0.6387], ["Nd", 0.6681, 0.7342, 0.8611], ["Nd", 0.9403, 0.0981, 0.838], ["Al", 0.5236, 0.8461, 0.6505], ["O", 0.6984, 0.3651, 0.6382], ["Al", 0.1658, 0.4798, 0.7395], ["O", 0.3441, 0.9473, 0.7002], ["O", 0.3176, 0.5716, 0.7664], ["O", 0.2454, 0.2294, 0.8703], ["O", 0.8946, 0.8388, 0.8432]]}, "structure_after_r2scan": {"lattice_angstrom": [[9.228, 5.328, 0.0], [-9.228, 5.328, 0.0], [0.0, 0.0, 45.564]], "sites_fractional": [["Si", 0.0033, 0.5, 0.6005], ["Si", 0.1606, 0.8304, 0.6031], ["Si", 0.9998, 0.9973, 0.6018], ["Si", 0.1617, 0.3324, 0.6027], ["Si", 0.3331, 0.6678, 0.601], ["Si", 0.3351, 0.1711, 0.6036], ["Si", 0.5007, 0.5016, 0.6021], ["Si", 0.6691, 0.8295, 0.5998], ["Si", 0.5009, 0.0004, 0.6012], ["Si", 0.6732, 0.3386, 0.6022], ["Si", 0.8323, 0.6659, 0.5997], ["Si", 0.8332, 0.163, 0.601], ["C", 0.1679, 0.6683, 0.5879], ["C", 0.3316, 0.9997, 0.5899], ["C", 0.1672, 0.168, 0.589], ["C", 0.3317, 0.499, 0.589], ["C", 0.5017, 0.8339, 0.5875], ["C", 0.5034, 0.3355, 0.5889], ["C", 0.6659, 0.6639, 0.5865], ["C", 0.8334, 0.9976, 0.5873], ["C", 0.6668, 0.1681, 0.5885], ["C", 0.8364, 0.5011, 0.5874], ["C", 0.9992, 0.8317, 0.587], ["C", 0.9987, 0.332, 0.5872], ["Si", 0.1668, 0.6672, 0.5463], ["Si", 0.3324, 0.9998, 0.5471], ["Si", 0.1668, 0.167, 0.547], ["Si", 0.3327, 0.4993, 0.5467], ["Si", 0.5003, 0.8335, 0.546], ["Si", 0.5008, 0.3337, 0.5468], ["Si", 0.6665, 0.666, 0.5456], ["Si", 0.8335, 0.9994, 0.5461], ["Si", 0.6665, 0.1672, 0.5465], ["Si", 0.8337, 0.4999, 0.546], ["Si", 0.0001, 0.8331, 0.546], ["Si", 0.9999, 0.3329, 0.5461], ["C", 0.1667, 0.5, 0.5325], ["C", 0.3333, 0.8333, 0.5325], ["C", 0.1667, 1.0, 0.5325], ["C", 0.3333, 0.3333, 0.5325], ["C", 0.5, 0.6667, 0.5325], ["C", 0.5, 0.1667, 0.5325], ["C", 0.6667, 0.5, 0.5325], ["C", 0.8333, 0.8333, 0.5325], ["C", 0.6667, 1.0, 0.5325], ["C", 0.8333, 0.3333, 0.5325], ["C", 0.0, 0.6667, 0.5325], ["C", 0.0, 0.1667, 0.5325], ["Si", 0.1667, 0.5, 0.4909], ["Si", 0.3333, 0.8333, 0.4909], ["Si", 0.1667, 1.0, 0.4909], ["Si", 0.3333, 0.3333, 0.4909], ["Si", 0.5, 0.6667, 0.4909], ["Si", 0.5, 0.1667, 0.4909], ["Si", 0.6667, 0.5, 0.4909], ["Si", 0.8333, 0.8333, 0.4909], ["Si", 0.6667, 1.0, 0.4909], ["Si", 0.8333, 0.3333, 0.4909], ["Si", 0.0, 0.6667, 0.4909], ["Si", 0.0, 0.1667, 0.4909], ["C", 0.1667, 0.6667, 0.4771], ["C", 0.3333, 0.0, 0.4771], ["C", 0.1667, 0.1667, 0.4771], ["C", 0.3333, 0.5, 0.4771], ["C", 0.5, 0.8333, 0.4771], ["C", 0.5, 0.3333, 0.4771], ["C", 0.6667, 0.6667, 0.4771], ["C", 0.8333, 0.0, 0.4771], ["C", 0.6667, 0.1667, 0.4771], ["C", 0.8333, 0.5, 0.4771], ["C", 0.0, 0.8333, 0.4771], ["C", 0.0, 0.3333, 0.4771], ["Si", 0.1667, 0.6667, 0.4357], ["Si", 0.3333, 0.0, 0.4357], ["Si", 0.1667, 0.1667, 0.4357], ["Si", 0.3333, 0.5, 0.4357], ["Si", 0.5, 0.8333, 0.4357], ["Si", 0.5, 0.3333, 0.4357], ["Si", 0.6667, 0.6667, 0.4357], ["Si", 0.8333, 0.0, 0.4357], ["Si", 0.6667, 0.1667, 0.4357], ["Si", 0.8333, 0.5, 0.4357], ["Si", 0.0, 0.8333, 0.4357], ["Si", 0.0, 0.3333, 0.4357], ["C", 1.0, 0.5, 0.422], ["C", 0.1667, 0.8333, 0.422], ["C", 0.0, 0.0, 0.422], ["C", 0.1667, 0.3333, 0.422], ["C", 0.3333, 0.6667, 0.422], ["C", 0.3333, 0.1667, 0.422], ["C", 0.5, 0.5, 0.422], ["C", 0.6667, 0.8333, 0.422], ["C", 0.5, 1.0, 0.422], ["C", 0.6667, 0.3333, 0.422], ["C", 0.8333, 0.6667, 0.422], ["C", 0.8333, 0.1667, 0.422], ["Si", 1.0, 0.5, 0.3804], ["Si", 0.1667, 0.8333, 0.3804], ["Si", 0.0, 0.0, 0.3804], ["Si", 0.1667, 0.3333, 0.3804], ["Si", 0.3333, 0.6667, 0.3804], ["Si", 0.3333, 0.1667, 0.3804], ["Si", 0.5, 0.5, 0.3804], ["Si", 0.6667, 0.8333, 0.3804], ["Si", 0.5, 1.0, 0.3804], ["Si", 0.6667, 0.3333, 0.3804], ["Si", 0.8333, 0.6667, 0.3804], ["Si", 0.8333, 0.1667, 0.3804], ["C", 0.1667, 0.6667, 0.3666], ["C", 0.3333, 0.0, 0.3666], ["C", 0.1667, 0.1667, 0.3666], ["C", 0.3333, 0.5, 0.3666], ["C", 0.5, 0.8333, 0.3666], ["C", 0.5, 0.3333, 0.3666], ["C", 0.6667, 0.6667, 0.3666], ["C", 0.8333, 0.0, 0.3666], ["C", 0.6667, 0.1667, 0.3666], ["C", 0.8333, 0.5, 0.3666], ["C", 0.0, 0.8333, 0.3666], ["C", 0.0, 0.3333, 0.3666], ["H", 0.1667, 0.6667, 0.3431], ["H", 0.3333, 0.0, 0.3431], ["H", 0.1667, 0.1667, 0.3431], ["H", 0.3333, 0.5, 0.3431], ["H", 0.5, 0.8333, 0.3431], ["H", 0.5, 0.3333, 0.3431], ["H", 0.6667, 0.6667, 0.3431], ["H", 0.8333, 0.0, 0.3431], ["H", 0.6667, 0.1667, 0.3431], ["H", 0.8333, 0.5, 0.3431], ["H", 0.0, 0.8333, 0.3431], ["H", 0.0, 0.3333, 0.3431], ["Si", 0.0036, 0.501, 0.0008], ["Si", 0.1658, 0.8313, 0.0015], ["Si", 0.0042, 0.9993, 0.0005], ["Si", 0.1571, 0.3233, 0.0008], ["Si", 0.3342, 0.6682, 0.999], ["Si", 0.3327, 0.1644, 0.9997], ["Si", 0.4978, 0.4985, 0.9987], ["Si", 0.6662, 0.833, 0.9986], ["Si", 0.5, 0.0005, 0.0007], ["Si", 0.6642, 0.3344, 0.9984], ["Si", 0.8315, 0.6657, 0.9993], ["Si", 0.8321, 0.1765, 0.9995], ["C", 0.1675, 0.667, 0.0142], ["C", 0.3322, 0.9978, 0.0142], ["C", 0.1674, 0.165, 0.0148], ["C", 0.3287, 0.4965, 0.0119], ["C", 0.5013, 0.8332, 0.0133], ["C", 0.4986, 0.3329, 0.0129], ["C", 0.6655, 0.667, 0.0137], ["C", 0.8347, 0.0044, 0.0109], ["C", 0.6648, 0.1684, 0.0139], ["C", 0.8344, 0.4998, 0.0125], ["C", 0.9988, 0.831, 0.0139], ["C", 0.9986, 0.3349, 0.015], ["Si", 0.1668, 0.6667, 0.0555], ["Si", 0.3331, 0.9996, 0.0554], ["Si", 0.1672, 0.1666, 0.0555], ["Si", 0.3325, 0.4992, 0.0544], ["Si", 0.5003, 0.8329, 0.0549], ["Si", 0.4997, 0.3332, 0.0546], ["Si", 0.6662, 0.6666, 0.0548], ["Si", 0.8333, 0.0009, 0.0543], ["Si", 0.6665, 0.1673, 0.0551], ["Si", 0.8333, 0.4997, 0.0547], ["Si", 0.9996, 0.8327, 0.0553], ["Si", 0.9994, 0.3337, 0.0557], ["C", 0.1667, 0.5, 0.069], ["C", 0.3333, 0.8333, 0.069], ["C", 0.1667, 1.0, 0.069], ["C", 0.3333, 0.3333, 0.069], ["C", 0.5, 0.6667, 0.069], ["C", 0.5, 0.1667, 0.069], ["C", 0.6667, 0.5, 0.069], ["C", 0.8333, 0.8333, 0.069], ["C", 0.6667, 1.0, 0.069], ["C", 0.8333, 0.3333, 0.069], ["C", 0.0, 0.6667, 0.069], ["C", 0.0, 0.1667, 0.069], ["Si", 0.1667, 0.5, 0.1105], ["Si", 0.3333, 0.8333, 0.1105], ["Si", 0.1667, 1.0, 0.1105], ["Si", 0.3333, 0.3333, 0.1105], ["Si", 0.5, 0.6667, 0.1105], ["Si", 0.5, 0.1667, 0.1105], ["Si", 0.6667, 0.5, 0.1105], ["Si", 0.8333, 0.8333, 0.1105], ["Si", 0.6667, 1.0, 0.1105], ["Si", 0.8333, 0.3333, 0.1105], ["Si", 0.0, 0.6667, 0.1105], ["Si", 0.0, 0.1667, 0.1105], ["C", 0.1667, 0.6667, 0.1244], ["C", 0.3333, 0.0, 0.1244], ["C", 0.1667, 0.1667, 0.1244], ["C", 0.3333, 0.5, 0.1244], ["C", 0.5, 0.8333, 0.1244], ["C", 0.5, 0.3333, 0.1244], ["C", 0.6667, 0.6667, 0.1244], ["C", 0.8333, 0.0, 0.1244], ["C", 0.6667, 0.1667, 0.1244], ["C", 0.8333, 0.5, 0.1244], ["C", 0.0, 0.8333, 0.1244], ["C", 0.0, 0.3333, 0.1244], ["Si", 0.1667, 0.6667, 0.1658], ["Si", 0.3333, 0.0, 0.1658], ["Si", 0.1667, 0.1667, 0.1658], ["Si", 0.3333, 0.5, 0.1658], ["Si", 0.5, 0.8333, 0.1658], ["Si", 0.5, 0.3333, 0.1658], ["Si", 0.6667, 0.6667, 0.1658], ["Si", 0.8333, 0.0, 0.1658], ["Si", 0.6667, 0.1667, 0.1658], ["Si", 0.8333, 0.5, 0.1658], ["Si", 0.0, 0.8333, 0.1658], ["Si", 0.0, 0.3333, 0.1658], ["C", 1.0, 0.5, 0.1795], ["C", 0.1667, 0.8333, 0.1795], ["C", 0.0, 0.0, 0.1795], ["C", 0.1667, 0.3333, 0.1795], ["C", 0.3333, 0.6667, 0.1795], ["C", 0.3333, 0.1667, 0.1795], ["C", 0.5, 0.5, 0.1795], ["C", 0.6667, 0.8333, 0.1795], ["C", 0.5, 1.0, 0.1795], ["C", 0.6667, 0.3333, 0.1795], ["C", 0.8333, 0.6667, 0.1795], ["C", 0.8333, 0.1667, 0.1795], ["Si", 1.0, 0.5, 0.221], ["Si", 0.1667, 0.8333, 0.221], ["Si", 0.0, 0.0, 0.221], ["Si", 0.1667, 0.3333, 0.221], ["Si", 0.3333, 0.6667, 0.221], ["Si", 0.3333, 0.1667, 0.221], ["Si", 0.5, 0.5, 0.221], ["Si", 0.6667, 0.8333, 0.221], ["Si", 0.5, 1.0, 0.221], ["Si", 0.6667, 0.3333, 0.221], ["Si", 0.8333, 0.6667, 0.221], ["Si", 0.8333, 0.1667, 0.221], ["C", 0.1667, 0.6667, 0.2349], ["C", 0.3333, 0.0, 0.2349], ["C", 0.1667, 0.1667, 0.2349], ["C", 0.3333, 0.5, 0.2349], ["C", 0.5, 0.8333, 0.2349], ["C", 0.5, 0.3333, 0.2349], ["C", 0.6667, 0.6667, 0.2349], ["C", 0.8333, 0.0, 0.2349], ["C", 0.6667, 0.1667, 0.2349], ["C", 0.8333, 0.5, 0.2349], ["C", 0.0, 0.8333, 0.2349], ["C", 0.0, 0.3333, 0.2349], ["H", 0.1667, 0.6667, 0.2584], ["H", 0.3333, 0.0, 0.2584], ["H", 0.1667, 0.1667, 0.2584], ["H", 0.3333, 0.5, 0.2584], ["H", 0.5, 0.8333, 0.2584], ["H", 0.5, 0.3333, 0.2584], ["H", 0.6667, 0.6667, 0.2584], ["H", 0.8333, 0.0, 0.2584], ["H", 0.6667, 0.1667, 0.2584], ["H", 0.8333, 0.5, 0.2584], ["H", 0.0, 0.8333, 0.2584], ["H", 0.0, 0.3333, 0.2584], ["Al", 0.3866, 0.3664, 0.85], ["O", 0.8232, 0.6652, 0.6363], ["O", 0.3511, 0.19, 0.6392], ["Al", 0.6499, 0.5379, 0.7281], ["Al", 0.2293, 0.0494, 0.8878], ["Al", 0.9291, 0.5803, 0.7209], ["Nd", 0.2766, 0.8511, 0.7755], ["O", 0.6093, 0.6834, 0.7404], ["O", 0.9136, 0.9839, 0.7357], ["O", 0.8814, 0.3244, 0.6828], ["Nd", 0.2624, 0.7388, 0.8658], ["O", 0.1061, 0.2998, 0.9165], ["O", 0.627, 0.3128, 0.8097], ["O", 0.5653, 0.4086, 0.8579], ["Nd", 0.513, 0.175, 0.6708], ["O", 0.1638, 0.8234, 0.9635], ["O", 0.0277, 0.3083, 0.8618], ["Nd", 0.7976, 0.8132, 0.7806], ["O", 0.9533, 0.6134, 0.6823], ["O", 0.3476, 0.4884, 0.8694], ["Al", 0.4945, 0.9293, 0.7115], ["Al", 0.5643, 0.1592, 0.7854], ["O", 0.9956, 0.9796, 0.6367], ["Al", 0.1832, 0.3423, 0.8825], ["O", 0.1948, 0.9252, 0.86], ["O", 0.3438, 0.1832, 0.701], ["Al", 0.0082, 0.3488, 0.9425], ["Al", 0.0336, 0.1216, 0.937], ["O", 0.6071, 0.1458, 0.9117], ["O", 0.7204, 0.2078, 0.8611], ["Al", 0.6246, 0.0318, 0.8817], ["O", 0.5669, 0.4216, 0.7578], ["O", 0.8084, 0.7888, 0.68], ["Al", 0.6985, 0.8908, 0.9221], ["O", 0.3454, 0.6893, 0.6374], ["Al", 0.864, 0.4524, 0.6608], ["O", 0.8548, 0.0517, 0.9282], ["O", 0.51, 0.5101, 0.9633], ["O", 0.5833, 0.5126, 0.6907], ["O", 0.6288, 0.1078, 0.7078], ["O", 0.4872, 0.9295, 0.8555], ["Nd", 0.2001, 0.6857, 0.6775], ["Al", 0.7288, 0.2616, 0.9382], ["O", 0.0524, 0.2004, 0.6886], ["O", 0.0921, 0.5879, 0.7316], ["O", 0.8381, 0.2264, 0.964], ["O", 0.386, 0.1059, 0.7782], ["Al", 0.5341, 0.8772, 0.8222], ["O", 0.9313, 0.138, 0.7931], ["O", 0.0344, 0.5081, 0.9635], ["O", 0.3219, 0.364, 0.8137], ["O", 0.9766, 0.4334, 0.7928], ["O", 0.8216, 0.6665, 0.9638], ["Al", 0.1881, 0.99, 0.9459], ["Al", 0.9057, 0.8488, 0.7123], ["O", 0.1739, 0.289, 0.7423], ["Al", 0.0526, 0.8489, 0.8344], ["O", 0.738, 0.9534, 0.8767], ["O", 0.3194, 0.1429, 0.9645], ["O", 0.0089, 0.5003, 0.6366], ["Al", 0.6362, 0.4733, 0.7923], ["Al", 0.2316, 0.0012, 0.7106], ["Nd", 0.318, 0.3575, 0.6777], ["O", 0.8536, 0.6881, 0.7335], ["O", 0.824, 0.6017, 0.7973], ["Al", 0.6776, 0.3406, 0.8469], ["O", 0.5093, 0.5158, 0.6381], ["Al", 0.1763, 0.6724, 0.9462], ["O", 0.5093, 0.9903, 0.638], ["Al", 0.4668, 0.9912, 0.9294], ["Al", 0.8914, 0.2624, 0.7778], ["O", 0.1036, 0.2798, 0.9664], ["Al", 0.6651, 0.6535, 0.9487], ["Al", 0.9771, 0.8299, 0.6569], ["O", 0.5006, 0.8075, 0.6872], ["O", 0.6986, 0.8784, 0.8196], ["Nd", 0.2118, 0.1628, 0.7787], ["O", 0.3249, 0.6809, 0.9637], ["O", 0.1452, 0.3345, 0.6391], ["O", 0.7587, 0.4215, 0.7198], ["O", 0.8717, 0.4702, 0.85], ["O", 0.652, 0.8055, 0.6362], ["O", 0.5765, 0.5938, 0.8056], ["O", 0.9467, 0.2888, 0.738], ["Al", 0.9424, 0.5482, 0.8133], ["O", 0.6789, 0.7167, 0.9125], ["O", 0.3099, 0.985, 0.9152], ["Al", 0.6663, 0.6436, 0.6602], ["O", 0.1682, 0.6503, 0.9088], ["O", 0.0682, 0.9048, 0.6916], ["O", 0.1007, 0.7197, 0.8205], ["O", 0.885, 0.3574, 0.9141], ["O", 0.4315, 0.8227, 0.7425], ["O", 0.664, 0.8162, 0.9622], ["Al", 0.3907, 0.5495, 0.801], ["Al", 0.9735, 0.2498, 0.661], ["O", 0.5304, 0.8866, 0.9117], ["O", 0.5166, 0.9826, 0.7962], ["O", 0.8365, 0.1561, 0.6362], ["O", 0.5075, 0.0095, 0.9654], ["O", 0.3878, 0.6945, 0.8204], ["O", 0.1134, 0.0404, 0.9152], ["O", 0.2941, 0.5392, 0.7091], ["O", 0.6636, 0.337, 0.9628], ["O", 0.1695, 0.9439, 0.7461], ["O", 0.0473, 0.9602, 0.8063], ["Al", 0.0091, 0.1671, 0.7253], ["O", 0.032, 0.9965, 0.965], ["Al", 0.7735, 0.265, 0.7233], ["Al", 0.4372, 0.6609, 0.7353], ["Al", 0.8961, 0.3464, 0.8752], ["O", 0.7171, 0.213, 0.7629], ["O", 0.1319, 0.8139, 0.6391], ["Nd", 0.6599, 0.7015, 0.8623], ["Nd", 0.9201, 0.0601, 0.8408], ["Al", 0.5173, 0.8351, 0.6503], ["O", 0.6976, 0.3554, 0.6393], ["Al", 0.1615, 0.4597, 0.7396], ["O", 0.3395, 0.9297, 0.6961], ["O", 0.3148, 0.5555, 0.7659], ["O", 0.2458, 0.2106, 0.8695], ["O", 0.893, 0.8149, 0.8514]]}, "definitions": "The barrier for holes is the channel's valence edge less the insulator's, and that for electrons is the insulator's conduction edge less the channel's. By our own rule, the glass's valence edge passes over one filled level for every 20 anions, which in oxides usually puts it 0.2 to 0.7 eV under the highest, and with nitrogen can put it further. Its conduction edge passes over up to as many empty levels that are spread over fewer than ten atoms.", "run_times": ["r²SCAN and HSE06 on the channel's crystal in our DFT code (8 atoms): 8 s on 16 vCPUs (Intel Xeon).", "melt, quench and vibrations of the glass with PET-MAD, 6 runs (115 atoms): 941 to 2,839 s each on 4 vCPUs (AMD EPYC, Intel Xeon).", "r²SCAN relaxation of the glass in our DFT code, 6 runs (115 atoms): 229 to 498 s each on 16 vCPUs (AMD EPYC, Intel Xeon).", "levels of the glass in our DFT code, once with HSE06 and twice with dielectric-dependent PBE0, 6 runs (115 atoms): 176 to 435 s each on 16 vCPUs (AMD EPYC, Intel Xeon).", "melt and quench of the insulator on the channel with PET-MAD, 10 runs (290 atoms): 1,314 to 1,888 s each on 16 vCPUs (AMD EPYC).", "r²SCAN relaxation of the stack in our DFT code, 10 runs (386 atoms): 191 to 521 s each on 16 vCPUs (AMD EPYC)."]}